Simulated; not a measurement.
{"formula": "Sr6GaN5", "space_group": "P6_3/mcm", "property": "surface energy and band edges", "of": {"face": "(0 0 0 1)", "terminations": ["half a plane of Sr, with 2 N at 1.61 Å beneath it as cut", "half a plane of Sr, with GaN3 at 1.64 Å beneath it as cut"]}, "method": {"name": "r²SCAN on a slab, with HSE06 for the band edges that are marked so", "program": "dft", "known_error": "In our tests on ten faces, ionisation energies were on average 0.4 eV off in HSE06 and 0.8 in r²SCAN, and up to 1.1 and 1.7 too low (MgO), and seven faces' affinities 0.3 and 0.4 eV off on average, and up to 0.9 and 1.2; the surface energy is untested."}, "notes": ["The band edges given are the crystal's own.", "The surface stress is rough: in our test on one face of a metal, it went from 0.8 to 1.9 N/m with the mesh and the thickness.", "The cut leaves half of one plane on each side, and a face that ends in a whole plane can have very different values.", "The cut breaks 19.5 Sr–N (2.59 to 2.92 Å) bonds per nm², for the two new faces together.", "The slab's two sides differ, so its energy and stress are their means, and any pair of numbers is in the order of the terminations.", "The slab is bare and stoichiometric. A learned potential (PET-OMat) chose its cut and starting positions, from which r²SCAN relaxed it, with its middle held. A reconstruction may have been missed."], "caution": "Some of these results are doubtful; see the notes after them.", "structure": {"cell": {"a": 6.671, "c": 12.989}, "sites": [["Sr", "12k", 0.4077, 0, 0.1241], ["Ga", "2a", 0, 0, 0.25], ["N", "4d", "1/3", "2/3", 0], ["N", "6g", 0.7161, 0, 0.25]], "relaxed_in": "r²SCAN", "starting_structure": "a measured one from the Crystallography Open Database", "slab": {"atoms": 96, "thickness_A": 26.0, "surface_cell": {"a": 6.67, "b": 11.56, "gamma": 90.0}}}, "values": {"mean_surface_energy_J_per_m2": 1.06, "ionisation_energy_eV": [2.32, 1.45], "electron_affinity_eV": [1.79, 0.93], "ionisation_energy_hse06_eV": [2.34, 1.55], "electron_affinity_hse06_eV": [1.17, 0.38], "work_function_eV": [2.3, 1.44], "mean_tensile_surface_stress_averaged_over_directions_N_per_m": 1.0, "outer_atoms_move_out_from_slab_middle_A": [{"Sr": -0.2}, {"Sr": -0.51}]}, "ground_state": {"method": "r²SCAN", "program": "dft", "energy_above_hull_meV_per_atom": 0, "magnetic_order": "none"}, "notes_on_the_results": {"notes": ["Those differ slightly, which adds to the error of any difference between the runs, and can by itself fail a check.", "The ionisation energy lies outside the usual range, so it may be wrong.", "Relaxing moves Sr atoms by up to 1.9 Å, so the values are of a face that has rearranged, and may no longer end as it was cut.", "The slab has next to no gap, because its faces have states of their own or charge passes between them. Moments or a larger reconstruction could open a gap and lower the energy.", "HSE06 was run on a mesh that is coarse for a slab with no gap, so its band edges are less sure.", "HSE06 changes the step in potential across the face by 0.5 eV, far more than usual, so its band edges are less sure.", "The remaining notes are on the crystal's structure and ground state.", "At its size, the gap in r²SCAN is typically 20 to 40% too narrow, by our tests, and can be under half the real one."]}, "run_times": {"this_property": ["The learned potential PET-OMat, first guess at the structure, which DFT may not use (24 atoms): 17 s on 4 vCPUs (AMD EPYC).", "The learned potential PET-OMat, screening and relaxations of candidate slabs, 4 runs: from 85 s (at most 128 atoms, 1 face) to 8.4 min (at most 128 atoms, 12 faces) on 16 vCPUs (AMD EPYC), summing to 15 min.", "r²SCAN relaxation in a fixed cell, 8 runs (cell with vacuum): from 48 s (48 atoms, 8 k-points, 5 steps) to 3.0 min (144 atoms, 4 k-points, 7 steps) on 16 vCPUs (AMD EPYC), summing to 13 min.", "r²SCAN single point, 20 runs: from 17 s (72 atoms, 3 k-points, cell with vacuum) to 4.9 min (96 atoms, 45 k-points, cell with vacuum) on 16 vCPUs (AMD EPYC), summing to 30 min.", "r²SCAN single point, 2 runs (24 atoms): 45 s (70 k-points) and 56 s (80 k-points) on 4 vCPUs (AMD EPYC).", "r²SCAN single point with band energies, 3 runs (cell with vacuum): from 2.0 min (72 atoms, 10 k-points, bands at 17 k-points) to 4.9 min (144 atoms, 5 k-points, bands at 10 k-points) on 16 vCPUs (AMD EPYC), summing to 10 min.", "r²SCAN single point with band energies, 2 runs (24 atoms, bands at 1 k-point): 15 s (48 k-points) and 17 s (75 k-points) on 4 vCPUs (AMD EPYC).", "HSE06 single point with band energies (24 atoms, 48 k-points, bands at 1 k-point): 36 s on 16 vCPUs (AMD EPYC).", "HSE06 single point, 4 runs (cell with vacuum): from 2.4 min (48 atoms, 6 k-points) to 5.8 min (96 atoms, 3 k-points) on 16 vCPUs (AMD EPYC), summing to 14 min.", "r²SCAN relaxation in a fixed cell (96 atoms, 24 k-points, cell with vacuum, 5 steps): 50 min on 16 vCPUs (AMD EPYC).", "r²SCAN single point, 2 runs (cell with vacuum): 54 s (48 atoms, 6 k-points) and 17 min (96 atoms, 45 k-points) on 16 vCPUs (AMD EPYC).", "r²SCAN single point with band energies (96 atoms, 45 k-points, bands at 14 k-points, cell with vacuum): 32 min on 16 vCPUs (AMD EPYC).", "Together these used 49 vCPU-hours.", "These runs were for 5 cuts of its faces together."]}}